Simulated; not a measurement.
{"film": "amorphous In–Zn oxide (In:Zn = 2:1)", "defect": "one H in an oxygen vacancy", "series": "Single H atoms in oxygen vacancies in amorphous In–Zn oxide (In:Zn = 2:1), from site to site", "method": "Plane-wave PAW DFT in our DFT code, at the one k-point (¼, ¼, ¼) and at the film's own fixed lattice. r²SCAN found the structures, with the middle of a smooth cutoff at 330 eV in the searches and then at 540 eV. HSE06, DD-PBE0 and HISS are single points at those structures, at 510 eV. DD-PBE0 has 1/ε∞ = 0.246 of exact exchange, by the film's calculated ε∞, and HISS is a double range-separated hybrid. An even number of electrons was relaxed without spin, and then tested for a lower magnetic state in r²SCAN, but in the hybrids only at saddles with a narrow gap. \"HSE06, relaxed\" is no single point, but has each structure converged again in HSE06. At each charge DFT relaxed starting structures about the site, and for a full shell that stayed there a learned potential proposed more. The lowest form at the site was taken, which needn't be the lowest in the cell. Where hops were searched, it then settled, step by step, into any lower minimum that it reaches with its electrons kept, either over less than 0.2 eV or, if that minimum is no hop away, by a way no higher than its lowest hop. Values are for the settled form unless they say otherwise. Only forms with the H on metal were searched, and a hydroxyl beside trapped electrons may lie lower. Further electrons count as the defect's if a metal within 4.2 Å of the H has a good share of them, so their trap may be a new bond beside it. Some starts at −1 moved metals or an O by 1 to 3 Å to make room for one, and how fast such a form arises is unknown. The learned potential followed up only the first round of those starts, and only where that gave a new or lower form. A formation energy has the Fermi level at the conduction edge, counts O from ½O₂ and H from ½H₂ at rest, and has Kumagai and Oba's correction for a charge's images. A level (q/q′) is the Fermi level at which those charges tie. Levels are counted from the same method's conduction edge in the perfect cell, with its atoms at rest, so a negative one is in the gap and a positive one in the band. That edge is at Γ, from a 2×2×2 mesh. Electrons that spread over more than a quarter of the atoms are the band's, and give no value. Atoms' shares and charges, lengths and harmonic wavenumbers are r²SCAN's. A free energy adds the ideal gas and three modes for each atom that comes or goes, and no other change in the film's vibrations or edges. To see whether the glass itself had relaxed, each full shell's form was undone, with any missing O put back in the best of up to 25 holes. A form one hop away wasn't, and may include such a gain. It's the end of one of the lowest few hops, and others may end lower. In, Ga and Zn count as bonded to O within 2.65, 2.35 and 2.5 Å, and to H within 2.45, 2.2 and 2.25. A bond to O is broken or made if it passes that by 0.15 Å on both sides. Coordinates are in Å from the O, the vacant site, the H or the middle of two H.", "film's_making": "The film is modelled by 8 cubic, periodic and stoichiometric cells of 168 atoms, with no surface and no hydrogen of their own. A learned potential cooled each from a melt, at 30 K/ps from 1,900 to 700 K, at no pressure. Most compositions were cooled more slowly, but those like this one then tend to crystallise. r²SCAN relaxed the cells to zero pressure, though a cube keeps a shear stress of about 1 GPa, and aged them: it put a vacancy (neutral, and +2) or a proton at each O, or a hydride beside each metal atom, relaxed, undid that and relaxed again, and kept any form that was over 0.04 eV lower with no O–O or metal–metal bond. A wider search can still find lower ones. A sputtered or ALD film isn't made so, and its structure may differ.", "known_errors": "At 34 sites r²SCAN's search was repeated with twice the effort and another seed. Of their 60 forms, 49 kept their energy within 0.05 eV. Seven came out lower, by up to 0.4 eV (about 30% of r²SCAN's gap), and four higher, by up to 0.75. Forms in five compositions were relaxed again in cells eight times as large, in r²SCAN at the lower cutoff and with no new search. Some bare vacancies then gave their electrons to the band, and fell by 0.4 to 1.5 eV (30% of r²SCAN's gap or more), so the small cell can hold forms that a film wouldn't. They were all three neutral ones whose filled level lay within 0.3 eV of the conduction edge, three of 13 from there to 0.7, and seven of nine at +1 within 0.6, but none of 13 deeper forms. With electrons kept at the defect, 39 levels moved by 0.05 eV (root mean square; 4% of that gap), and 81 formation energies by 0.06, but 20 others, in which more than five atoms move over 0.5 Å, by 0.18 (15%). At the same structures, 16 r²SCAN levels differed in VASP by 0.04 eV, and 40 formation energies by 0.07 (root mean squares; 3 and 5% of the gap). From each method's conduction edge, 29 levels lay on average 0.57 eV higher in r²SCAN than in the RPA with G₀W₀'s edge, and 0.40 higher in HSE06 (19 and 14% of G₀W₀'s gap). DD-PBE0's and HISS's differed from the RPA's by 2 and 5% of it (root mean squares), though their gaps are 17% wider. Those tests were made before starts that rearrange the film were added at −1. With about twice the starts, that form's energy then stayed within 0.05 eV at 11 of 16 sites, fell at two, by up to 0.7 eV (about half of r²SCAN's gap), and rose at three, by up to 0.5. In cells eight times as large, 20 forms with two electrons trapped beside one H were relaxed again too. Five of the nine whose filled level lay over r²SCAN's conduction edge or within 0.3 eV of it gave them to the band, but none of 11 deeper ones. With their electrons kept, their levels moved by 0.05 eV (root mean square; 3% of r²SCAN's gap). ", "lab_check": "We found no measured thermodynamic level or formation energy of this defect in an amorphous film, so those and their trends with composition are unchecked. In crystalline ZnO, r²SCAN makes H on an O site a shallow donor, as is observed. Five of hydrogen's harmonic wavenumbers in crystalline ZnO and In₂O₃ were 5.3% from measured ones in r²SCAN (root mean square, with the stretches' anharmonicity taken out), which just misses our bar of 5%. This defect's two were 8% low and 5% high. HSE06's gap of amorphous InGaZnO₄ is 21% under measured ones, and DD-PBE0's and HISS's are 8 to 9% over.", "cell": {"atoms": "In48 Zn24 O96", "side_Å": 13.08, "film's_density_g/cm³": 6.48}, "site": "cell 8, site 97 (In3), an O that was chosen at random, apart from its cell's others", "that_O_in_the_perfect_film": {"its_metals_(and_how_many_O_each_has)": "In at 2.04 Å (6 O), In at 2.05 Å (5 O), In at 2.11 Å (5 O)", "Bader_charge_e": -1.3, "electron's_potential_energy_over_the_mean_at_O_eV": 0.37, "atoms_within_3.5_Å_xyz": "O 0.00 0.00 0.00; In -0.49 1.53 1.26; In 1.38 -0.60 -1.40; In -0.54 -1.76 1.02; O 0.50 -2.67 -0.72; O -0.67 -0.47 2.71; O 2.91 -0.99 -0.08; O 1.48 1.45 2.38; O -2.51 1.80 0.69; O 0.33 3.19 0.12; O -2.64 -1.73 0.61; O -2.60 -0.07 -1.96; O 0.33 -1.12 -3.07; Zn 1.55 2.67 -1.38; O 1.99 1.15 -2.53"}, "cell's_gap_eV": {"r²SCAN": 0.83, "HSE06": 1.89, "DD-PBE0": 2.54, "HISS": 2.77, "HSE06, relaxed": 1.99}, "calculated_static_permittivity_in_the_correction": 14.2, "charges": [{"charge": "+1", "starting_structures": "25", "hydrogen_is": "H on metal", "hydrogen": [{"nearest_O_Å": 2.807, "its_metals": "In at 1.80 Å (4 O), In at 1.87 Å (5 O)", "Bader_charge_e": -0.44}], "from_the_chosen_site_Å": 0.21, "film's_change": {"furthest_move": "Zn by 1.36 Å", "move_over_0.5_Å": "1 Zn, 2 In and 1 O", "bonds_broken": "2 In–O and 1 Zn–O", "bonds_made": "3 In–O and 1 Zn–O"}, "atoms_within_3.5_Å_xyz": "H 0.00 0.00 0.00; In 1.24 -0.73 -1.09; In -0.35 1.23 1.37; O -0.46 -0.57 2.71; O -2.31 1.58 0.68; O 0.52 -2.88 -0.35; O 0.43 2.97 0.29; O 1.76 0.98 -2.29; O -2.45 -0.23 -1.94; O 0.34 -1.44 -2.78; O 2.93 -1.17 0.05; O 1.69 1.28 2.39; O -2.77 -1.89 0.68; In -1.05 -3.02 1.22; Zn 1.67 2.67 -1.38", "H's_wavenumbers_cm⁻¹": [1813, 678, 492], "formation_energy_eV": {"r²SCAN": 2.08, "HSE06": 2.24, "DD-PBE0": 2.52, "HISS": 2.99, "HSE06, relaxed": 2.27}, "of_which_the_images'_correction_in_r²SCAN_eV": 0.05, "a_lower_form_one_hop_away": {"hop": "from H on metal to a hydroxyl", "barrier_in_r²SCAN_eV": 0.95, "formation_energy_eV": {"r²SCAN": 0.98, "HSE06": 1.06, "DD-PBE0": 1.35, "HISS": 1.95, "HSE06, relaxed": 1.09}}, "to_add_for_a_free_energy_eV": {"for its O, against 0.2 bar of O₂": {"100 °C": -0.39}, "for its H, against 0.05 bar of H₂": {"100 °C": 0.3}, "note": "Those two gases can't be in equilibrium together. In H₂, water sets a far lower potential for O, which wasn't calculated."}}, {"charge": "0", "starting_structures": "8, of which 7 gave electrons to the conduction band", "hydrogen_is": "H on metal", "hydrogen": [{"nearest_O_Å": 2.764, "its_metals": "In at 1.84 Å (3 O), In at 1.93 Å (5 O)", "Bader_charge_e": -0.44}], "trapped_electrons": {"of_the_highest_filled_level": "In with 3 O has 16% (and gains 0.49 e), In with 4 O has 10% (and gains 0.24 e)", "closest_of_those_metals": "In–In at 3.11 Å, against 3.28 in the perfect film"}, "from_the_chosen_site_Å": 0.54, "film's_change": {"furthest_move": "O by 2.96 Å", "move_over_0.5_Å": "5 O, 1 Zn and 2 In", "bonds_broken": "3 In–O and 2 Zn–O", "bonds_made": "4 In–O and 4 Zn–O"}, "trapped_electrons'_Kohn–Sham_level_eV": {"r²SCAN": 0.09, "HSE06": -0.34, "DD-PBE0": -0.95, "HISS": -0.81, "HSE06, relaxed": -0.5}, "formation_energy_eV": {"r²SCAN": 5.28, "HSE06": 5.5, "DD-PBE0": 5.51, "HISS": 6.29, "HSE06, relaxed": 5.48}}, {"charge": "−1", "starting_structures": "111, of which 82 gave electrons to the conduction band and 6 went to another place or bonding", "hydrogen_is": "H on metal", "hydrogen": [{"nearest_O_Å": 2.631, "its_metals": "In at 1.93 Å (5 O), In at 1.99 Å (4 O), In at 2.33 Å (3 O)", "Bader_charge_e": -0.49}], "trapped_electrons": {"of_the_highest_filled_level": "Zn with 4 O has 20% (and gains 0.43 e), In with 3 O has 19% (and gains 0.66 e)", "closest_of_those_metals": "Zn–In at 2.63 Å, against 3.27 in the perfect film"}, "from_the_chosen_site_Å": 0.2, "film's_change": {"furthest_move": "O by 1.35 Å", "move_over_0.5_Å": "1 O and 3 In", "bonds_broken": "2 In–O and 2 Zn–O", "bonds_made": "2 In–O"}, "atoms_within_3.5_Å_xyz": "H 0.00 0.00 0.00; In -0.41 1.50 1.15; In -0.40 -1.75 0.87; In 1.55 0.39 -1.70; O -0.57 -0.41 2.54; O 2.78 -0.71 -0.32; O 0.70 -2.82 -0.56; O -2.40 1.74 0.53; O 0.48 -1.00 -2.85; O -2.50 -1.69 0.48; O 1.58 1.46 2.23; O -2.44 -0.01 -2.10; O 0.33 3.27 0.21", "H's_wavenumbers_cm⁻¹": [1195, 1014, 606], "trapped_electrons'_Kohn–Sham_level_eV": {"r²SCAN": 0.13, "HSE06": -0.35, "DD-PBE0": -0.97, "HISS": -0.79, "HSE06, relaxed": -0.48}, "formation_energy_eV": {"r²SCAN": 4.83, "HSE06": 4.59, "DD-PBE0": 4.3, "HISS": 4.71, "HSE06, relaxed": 4.52}, "of_which_the_images'_correction_in_r²SCAN_eV": 0.1, "to_add_for_a_free_energy_eV": {"for its O, against 0.2 bar of O₂": {"100 °C": -0.39}, "for its H, against 0.05 bar of H₂": {"100 °C": 0.29}, "note": "Those two gases can't be in equilibrium together. In H₂, water sets a far lower potential for O, which wasn't calculated."}}], "level_(+1/−1)_from_the_conduction_edge_eV": {"r²SCAN": 1.37, "HSE06": 1.17, "DD-PBE0": 0.89, "HISS": 0.86, "HSE06, relaxed": 1.13}, "that_level_with_the_lower_forms_one_hop_away_eV": {"r²SCAN": 1.92, "HSE06": 1.76, "DD-PBE0": 1.48, "HISS": 1.38, "HSE06, relaxed": 1.72}, "stable_charge_at_the_conduction_edge,_before_any_hop": {"r²SCAN": "+1", "HSE06": "+1", "DD-PBE0": "+1", "HISS": "+1", "HSE06, relaxed": "+1"}, "those_methods_agree_on_it": true, "formation_energy_of_this_site's_vacancy_with_no_H,_before_any_settling_elsewhere,_by_charge_eV": {"+2": {"r²SCAN": 2.2, "HSE06": 2.56, "DD-PBE0": 3.14, "HISS": 3.75}, "0": {"r²SCAN": 2.75, "HSE06": 2.74, "DD-PBE0": 2.75, "HISS": 3.37}}, "energy_of_filling_it_from_H₂,_for_each_H,_with_electrons_at_the_conduction_edge_eV": {"from charge 0 to +1": {"r²SCAN": -0.67, "HSE06": -0.5, "DD-PBE0": -0.22, "HISS": -0.38}, "from charge +2 to +1": {"r²SCAN": -0.12, "HSE06": -0.32, "DD-PBE0": -0.62, "HISS": -0.76}}, "notes": ["At charge +1, the film doesn't go back once the defect is undone, but in r²SCAN stays 0.21 eV over where it began.", "At charge 0, in r²SCAN, HSE06 and relaxed HSE06, the highest filled level lies over the conduction edge or within 0.6 eV of it, so in a larger cell the band may take its electrons.", "At charge 0, the program warns of unconfirmed_state in DD-PBE0.", "At charge −1, in r²SCAN, the highest filled level lies over the conduction edge or within 0.3 eV of it, so in a larger cell the band may take its electrons.", "At charge −1, a start in which the vacancy or its H went to another place or bonding lay 0.5 eV lower in the search.", "At charge −1, the film doesn't go back once the defect is undone, but in r²SCAN stays 0.34 eV over where it began."], "note_on_the_runs": "A run of rough relaxations has up to four, with the time of all and the steps of the longest.", "run_times": ["rough r²SCAN relaxations of a search, in our DFT code, 67 runs (168 atoms): 63 to 1,918 s each on 4 vCPUs (AMD EPYC, AMD EPYC 9755, Intel Xeon).", "relaxations with a learned potential, and not DFT, 2 runs (168 atoms): 7 s each on one shared H100.", "rough r²SCAN relaxations of a search, in our DFT code, 8 runs (168 atoms): 84 to 600 s each on 8 vCPUs (AMD EPYC).", "r²SCAN relaxation and single point, in our DFT code, 7 runs (168 atoms): 154 to 669 s each on 8 vCPUs (AMD EPYC, AMD EPYC 9755, Intel Xeon).", "single points in HSE06, DD-PBE0, HISS, with the search for lower states, in our DFT code, 3 runs (168 atoms): 40 to 196 s each on one H100.", "HSE06 relaxation and single point, in our DFT code, 4 runs (168 atoms): 23 to 86 s each on one H100.", "single points in HSE06, DD-PBE0, HISS, with the search for lower states, in our DFT code, 2 runs (168 atoms): 38 to 52 s each on one H200.", "r²SCAN force constants by finite differences, in our DFT code, 3 runs (168 atoms): 262 to 448 s each on 8 vCPUs (AMD EPYC, AMD EPYC 9755).", "the molecule O₂ in each method, in our DFT code (2 atoms): 246 s on 8 vCPUs (AMD EPYC).", "the molecule H₂ in each method, in our DFT code (2 atoms): 141 s on 8 vCPUs (AMD EPYC).", "HSE06 relaxation and single point, in our DFT code (168 atoms): 20 s on one H200.", "single points in r²SCAN, HSE06, DD-PBE0, HISS, with the search for lower states, in our DFT code (168 atoms): 125 s on one H200.", "single points in HSE06, with the search for lower states, in our DFT code (168 atoms): 38 s on one H200."]}